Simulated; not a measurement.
{"series": "Binding of C₃H₄N₂, to give Mn(II) with n × pyrazole, at a net charge of +2", "what_changes": "the number of ligands, n", "about": "These values are gathered from the members' own records, and the series may have further members that aren't given here. A pair of members is compared in the methods that have both. The methods disagree on it if two put it in opposite orders, each by more than any stated margin, and it's otherwise too close to tell if one is within that margin. Signs are counted likewise. A percentage is null where the mean size is within the margin. Agreement between methods doesn't show that they're right.", "quantities": [{"quantity": "log₁₀ K of binding, with 12 outer waters", "methods_and_checks": ["Single points in def2-TZVPD and SMD water, with any CCSD(T) in a local approximation (DLPNO) and near its basis limit, on B3LYP-D4's structures and vibrations of the lowest forms that a learned potential proposed, at 25 °C. Any CCSD(T) has ωB97M-V's outer waters. All methods share their arrangements, which scatter by about 6 kJ/mol a solute, so small differences between members may be chance. Against 553 binding constants that were measured, or follow from measured constants, ωB97M-V's values with 12 outer waters were 2.5 powers of ten off on average (50% of their mean size), with a mean error of +1.8. The other methods' average misses were: PBE0-D3(BJ) 3.3, r²SCAN-D4 2.9, CCSD(T) 2.5 (on 131). Between like-charged cases that differ only in the ion or the ligand, the 2741 changes were off by 67% of their measured mean size, and 92% of the 1754 of a power of ten or more had the right sign. Within one oxidation state, the 2708 changes were off by 67% of their measured mean size, and 92% of the 1736 of a power of ten or more had the right sign. The check of ωB97M-V, whose marks were 2 powers of ten, 50% and 85%, was missed."], "members": [{"member": "n = 1", "note": "[Mn(H₂O)₆]²⁺ + C₃H₄N₂ ⇌ [Mn(C₃H₄N₂)(H₂O)₅]²⁺ + H₂O.", "ωB97M-V": 2.9, "PBE0-D3(BJ)": 2.7, "r²SCAN-D4": 2.8}, {"member": "n = 2", "note": "[Mn(C₃H₄N₂)(H₂O)₅]²⁺ + C₃H₄N₂ ⇌ [Mn(C₃H₄N₂)₂(H₂O)₄]²⁺ + H₂O.", "ωB97M-V": 0.3, "PBE0-D3(BJ)": -0.9, "r²SCAN-D4": -0.6}], "agreement": {"margin": 0.5, "all methods": {"on_each_member's_sign": {"agree": 1, "disagree": 0, "too_close_to_tell": 1}, "on_each_pair's_order": {"agree": 1, "disagree": 0}}, "PBE0-D3(BJ) against ωB97M-V": {"on_each_member's_sign": {"agree": 1, "disagree": 0, "too_close_to_tell": 1}, "on_each_pair's_order": {"agree": 1, "disagree": 0}, "mean_difference": -0.7, "mean_absolute_difference_as_percent_of_the_mean_size": 43.7, "mean_absolute_difference_in_changes_between_members_as_percent_of_their_mean_size": 38.5}, "r²SCAN-D4 against ωB97M-V": {"on_each_member's_sign": {"agree": 1, "disagree": 0, "too_close_to_tell": 1}, "on_each_pair's_order": {"agree": 1, "disagree": 0}, "mean_difference": -0.5, "mean_absolute_difference_as_percent_of_the_mean_size": 31.3, "mean_absolute_difference_in_changes_between_members_as_percent_of_their_mean_size": 30.8}}}, {"quantity": "log₁₀ K of binding, with no outer waters", "methods_and_checks": ["Single points in def2-TZVPD and SMD water, with any CCSD(T) in a local approximation (DLPNO) and near its basis limit, on B3LYP-D4's structures and vibrations of the lowest forms that a learned potential proposed, at 25 °C. Each species' form was chosen by ωB97M-V, allowing for outer waters, and so needn't be its lowest without them, or in another method. Against 553 binding constants that were measured, or follow from measured constants, ωB97M-V's values with no outer waters were 9.3 powers of ten off on average (185% of their mean size), with a mean error of +9.3. The other methods' average misses were: PBE0-D3(BJ) 10.0, r²SCAN-D4 10.1, LC-ωPBE-D3(BJ) 10.4, CCSD(T) 9.1 (on 188). Between like-charged cases that differ only in the ion or the ligand, the 2741 changes were off by 121% of their measured mean size, and 93% of the 1754 of a power of ten or more had the right sign. Within one oxidation state, the 2708 changes were off by 120% of their measured mean size, and 93% of the 1736 of a power of ten or more had the right sign. The check of ωB97M-V, whose marks were 2 powers of ten, 50% and 85%, was missed."], "members": [{"member": "n = 1", "note": "[Mn(H₂O)₆]²⁺ + C₃H₄N₂ ⇌ [Mn(C₃H₄N₂)(H₂O)₅]²⁺ + H₂O.", "ωB97M-V": 1.3, "PBE0-D3(BJ)": 1.9, "r²SCAN-D4": 1.3, "LC-ωPBE-D3(BJ)": 2.2}, {"member": "n = 2", "note": "[Mn(C₃H₄N₂)(H₂O)₅]²⁺ + C₃H₄N₂ ⇌ [Mn(C₃H₄N₂)₂(H₂O)₅]²⁺.", "ωB97M-V": -3.0, "PBE0-D3(BJ)": -3.2, "r²SCAN-D4": -2.7, "LC-ωPBE-D3(BJ)": -3.2}], "agreement": {"margin": 0.5, "all methods": {"on_each_member's_sign": {"agree": 2, "disagree": 0}, "on_each_pair's_order": {"agree": 1, "disagree": 0}}, "PBE0-D3(BJ) against ωB97M-V": {"on_each_member's_sign": {"agree": 2, "disagree": 0}, "on_each_pair's_order": {"agree": 1, "disagree": 0}, "mean_difference": 0.2, "mean_absolute_difference_as_percent_of_the_mean_size": 18.6, "mean_absolute_difference_in_changes_between_members_as_percent_of_their_mean_size": 18.6}, "r²SCAN-D4 against ωB97M-V": {"on_each_member's_sign": {"agree": 2, "disagree": 0}, "on_each_pair's_order": {"agree": 1, "disagree": 0}, "mean_difference": 0.15, "mean_absolute_difference_as_percent_of_the_mean_size": 7.0, "mean_absolute_difference_in_changes_between_members_as_percent_of_their_mean_size": 7.0}, "LC-ωPBE-D3(BJ) against ωB97M-V": {"on_each_member's_sign": {"agree": 2, "disagree": 0}, "on_each_pair's_order": {"agree": 1, "disagree": 0}, "mean_difference": 0.35, "mean_absolute_difference_as_percent_of_the_mean_size": 25.6, "mean_absolute_difference_in_changes_between_members_as_percent_of_their_mean_size": 25.6}}}, {"quantity": "the product's shortest bond from the centre to that ligand, in Å", "methods_and_checks": ["B3LYP-D4 in C-PCM water, with no outer waters. Each species' form was chosen by ωB97M-V, allowing for outer waters, and so needn't be its lowest without them, or in another method."], "members": [{"member": "n = 1", "note": "In [Mn(C₃H₄N₂)(H₂O)₅]²⁺.", "B3LYP-D4": 2.186}, {"member": "n = 2", "note": "In [Mn(C₃H₄N₂)₂(H₂O)₅]²⁺.", "B3LYP-D4": 2.176}]}]}